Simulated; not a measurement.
{"formula": "Ca2MgNi16", "space_group": "R3m", "property": "magnetic ground state among collinear orders", "method": {"name": "r²SCAN", "program": "dft", "known_error": "On metals of V to Ni other than oxides and halides in our tests, it told rightly whether a magnet has a net moment or is an antiferromagnet in 82 of 96, made strong magnets' net moments 14% too large on average, and gave moments to 13 of 22 that have no magnetic order. Its competing phases and elements may have used any of our builds. Put on one zero, their energies agreed within 0.13 meV per atom in nine of ten, but about one magnetic run in fifty ended in another state."}, "notes": ["The moments are spins alone, and a site's is that within a sphere whose radius is about 0.4 of its atom's shortest bond.", "A label such as Ca1 counts that element's sites, in the structure's order.", "Moments that are too large can reverse the polarisation's sign, as they do in iron.", "In our tests r²SCAN made most magnetic metals' net moments too large, a few by over half. A weak moment can be several times too large, and even a large one may not be real."], "caution": "Some of these results are doubtful; see the notes after them.", "structure": {"cell": {"a": 8.312, "c": 11.999}, "sites": [["Ca", "3a", 0, 0, 0], ["Ca", "3a", 0, 0, 0.3068], ["Mg", "3a", 0, 0, 0.5603], ["Ni", "3a", 0, 0, 0.7592], ["Ni", "9b", 0.1646, 0.8354, 0.8354], ["Ni", "9b", 0.1665, 0.8335, 0.1454], ["Ni", "9b", 0.1702, 0.8298, 0.4906], ["Ni", "18c", 0.0385, 0.372, 0.3243]], "relaxed_in": "r²SCAN", "starting_structure": "a calculated one from the Alexandria database"}, "values": {"magnetic_order": "ferromagnetic", "kind_of_order_is_decided_in_this_method": true, "net_moment_μB_per_formula_unit": 8.71, "magnetisation_T": 0.42, "site_moments_μB": {"Ca1": -0.06, "Ca2": -0.06, "Ni1": 0.62, "Ni2": 0.63, "Ni3": 0.6, "Ni4": 0.59, "Ni5": 0.68}, "spin_polarisation_at_fermi_level_percent": -70, "list_of_orders": [{"order": "parallel spins", "energy_meV_per_magnetic_atom": 0}, {"order": "no moments", "energy_meV_per_magnetic_atom": 55}]}, "ground_state": {"method": "r²SCAN", "program": "dft", "energy_above_hull_meV_per_atom": 16}, "notes_on_the_results": {"notes": ["By their coarse meshes of k-points, the list's energies can be several meV off.", "The polarisation is averaged over about 0.1 eV, and is negative since it favours the minority spin.", "This is the lowest state found from 11 collinear starts. The list's distances and energies, per Ni, are from rougher runs with fewer k-points, on the structure relaxed from parallel spins. With the two compared states relaxed and with the full k-points, the best other state lies 53 meV per Ni higher."]}}